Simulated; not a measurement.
{"formula": "C10H10LiNO3", "space_group": "C2", "property": "piezoelectric response", "method": {"name": "r²SCAN+rVV10, from the Berry phases and stresses of strained cells, the Born charges and the vibrations at Γ, at 0 K, with the response to a field in r²SCAN", "program": "dft", "known_error": "In our tests of r²SCAN on three crystals like wurtzite, d₃₃ was 2 to 20% from the measured one, and a soft crystal's coefficients, or those whose electrons' and atoms' parts largely cancel, can be much further off."}, "notes": ["The H nuclei's zero-point motion is left out, and can change the response greatly where a hydrogen bond is short or a group of atoms turns easily.", "The coefficients are the independent ones of one domain, in Voigt's notation, with x along a and y in the plane of a and b. e is for a held strain, and d for a free crystal. Both change sign in the inverted crystal.", "The remaining notes are on the crystal's structure and ground state.", "The gap in r²SCAN+rVV10 is typically 20 to 30% too narrow, by our tests."], "caution": "Some of these results are doubtful; see the notes after them.", "structure": {"cell": {"a": 14.362, "b": 5.045, "c": 13.557, "beta": 112.73}, "sites": [["Li", "4c", 0.1913, 0.0058, 0.01], ["C", "4c", 0.0045, 0.2224, 0.7492], ["C", "4c", 0.0043, 0.3752, 0.1583], ["C", "4c", 0.0959, 0.5121, 0.9105], ["C", "4c", 0.127, 0.7083, 0.626], ["C", "4c", 0.1297, 0.524, 0.549], ["C", "4c", 0.154, 0.6041, 0.2873], ["C", "4c", 0.1943, 0.6949, 0.7305], ["C", "4c", 0.2018, 0.3278, 0.5792], ["C", "4c", 0.2271, 0.8093, 0.3145], ["C", "4c", 0.2297, 0.9953, 0.2347], ["O", "4c", 0.0952, 0.7571, 0.9217], ["O", "4c", 0.166, 0.9824, 0.138], ["O", "4c", 0.1716, 0.3619, 0.9506], ["N", "4c", 0.0844, 0.5733, 0.1921], ["H", "4c", 0.0219, 0.2341, 0.1064], ["H", "4c", 0.0239, 0.3532, 0.6958], ["H", "4c", 0.0637, 0.0756, 0.7824], ["H", "4c", 0.0652, 0.1162, 0.2963], ["H", "4c", 0.0709, 0.8655, 0.6022], ["H", "4c", 0.075, 0.5366, 0.4675], ["H", "4c", 0.0871, 0.7145, 0.1378], ["H", "4c", 0.1556, 0.4659, 0.3493], ["H", "4c", 0.1926, 0.8372, 0.7898], ["H", "4c", 0.2055, 0.1828, 0.5214]], "relaxed_in": "r²SCAN+rVV10", "starting_structure": "a measured one from the Crystallography Open Database"}, "values": {"largest_longitudinal_e_C_per_m2": 0.14, "largest_longitudinal_d_pC_per_N": null, "largest_shear_d_pC_per_N": null, "size_of_hydrostatic_d_pC_per_N": 6.0, "largest_longitudinal_g_mV_m_per_N": null, "largest_thickness_coupling_k2_percent": 2.1, "largest_shear_thickness_coupling_k2_percent": null, "largest_clamped_film_e31f_C_per_m2": 0.14, "largest_harvesting_figure_GPa": 0.54, "e_C_per_m2": {"e14": -0.01, "e16": -0.03, "e21": 0.01, "e22": 0.14, "e23": 0.02, "e25": -0.08, "e34": 0.05, "e36": 0.03}, "d_pC_per_N": null, "elastic_constants_GPa": {"C11": 28.6, "C12": 15.6, "C13": 11.6, "C22": 25.5, "C23": 7.6, "C33": 21.7, "C44": 3.0, "C55": 5.6, "C66": 11.9, "C15": 5.7, "C25": -0.8, "C35": 2.7, "C46": 1.2}}, "ground_state": {"method": "r²SCAN+rVV10", "program": "dft", "energy_above_hull_meV_per_atom": 158, "magnetic_order": "none"}, "notes_on_the_results": {"notes": ["Strain coefficients, for a free crystal, as calculated but too unsure to count: d₁₄ = −1.1, d₁₆ = −2.3, d₂₁ = 0.5, d₂₂ = 4.3, d₂₃ = 1.3, d₂₅ = −15.3, d₃₄ = 16.4 and d₃₆ = 0.5 pC/N.", "The longitudinal e is largest in size along b, at +0.14 C/m². Of that, −0.12 comes from the electrons with the atoms held, and +0.26 from the atoms' shifts.", "A plate's most nearly longitudinal thickness vibration has a coupling k² of up to 2.1%, with the plate's normal along b. Along it, the static permittivity with the cell held is 3.9, and the stiffness against stretching is 25 GPa. A shear thickness vibration's k² is too unsure to count as a result, since a small error in the forces would change it by more than a quarter.", "In a film that its substrate holds in the plane, the transverse coefficient e₃₁,f, which is the charge on its faces for a stretch in the plane, is up to 0.14 C/m² in size, with the film's normal along (x, y, z) = (−0.12, 0.92, 0.36). With that normal, e₃₁,f is −0.14 C/m² for a stretch along (x, y, z) = (0.79, −0.13, 0.60), against +0.02 for one across that. Of the −0.14, +0.07 comes from the electrons with the atoms held, and −0.21 from the atoms' shifts. The harvesting figure e₃₁,f²/ε is up to 0.54 GPa, with the normal along (x, y, z) = (−0.14, 0.91, 0.40), where the film's relative permittivity is 3.9.", "The strain coefficients d are too unsure to count one by one, since together they would change by more than a quarter with C₁₁, C₂₂, … C₆₆ each 1 GPa stiffer and the vibrations stiffer by their likely error. Most of that change comes from the vibrations, the lowest of which is at 36 cm⁻¹. So stiffened, the largest longitudinal d would be 5.7 pC/N, a plate's largest voltage coefficient g would be 164 mV m/N and the largest shear coefficient would be 7.1 pC/N. The hydrostatic coefficient, which is the polarisation that an equal pressure on all sides gives, is less sensitive, and is 6.0 pC/N in size. The least principal strain coefficient for a field along the polar axis is too unsure to count as a result, since a small error in the forces would change it by more than a quarter.", "Those oversensitive figures came out as follows: the shear k² 2.5%, the largest longitudinal d 8.9 pC/N, a plate's largest g 267.9 mV m/N, the largest shear coefficient 16.4 pC/N and the least principal strain coefficient −6.8 pC/N.", "The lowest vibration at Γ, at 36 cm⁻¹, is too near zero to tell whether the crystal would distort.", "The remaining notes are on the crystal's structure and ground state.", "Its volume ends 5% smaller than in the measured structure from which it began. The calculation leaves out thermal and zero-point expansion."]}, "run_times": {"this_property": ["r²SCAN+rVV10 finite-difference Γ-point phonons with their ground state (50 atoms, 36 k-points): 24 min on 16 vCPUs (Intel Xeon).", "r²SCAN DFPT permittivity and Born charges with their ground state (50 atoms, 36 k-points, further k-points of its own for the field's response): 29 s on 16 vCPUs (Intel Xeon).", "r²SCAN+rVV10 single point with Berry-phase polarisation, 9 runs (50 atoms, 5×5×5 k-mesh): 27 to 76 s each on 16 vCPUs (Intel Xeon), summing to 5.8 min.", "Together these used 8.0 vCPU-hours."]}}